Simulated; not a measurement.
{"what": "The least recoil energy that knocks Ti off a surface, as in sputtering and in the ion step of plasma atomic layer etching", "surface": "fluorinated anatase TiO₂(001), with 4.7 terminal F per nm²", "kick": "It's given to the Ti atom, along the outward normal.", "series": "Other records change the material, its ending, the modifier, its coverage, the kicked atoms or the angle.", "method": "Born–Oppenheimer molecular dynamics in plane-wave PAW DFT, with r²SCAN in VASP, a cutoff of 400 eV and no dipole correction. It has Γ alone, Gaussian smearing of 0.08 eV, whose free energy it follows, and the PAW files F, O and Ti_pv.", "search": "The kicked atoms are given one common velocity, and the rest start still, at 0 K. Velocity Verlet moves them on VASP's forces, with no thermostat and a time step that keeps each move under about 0.1 Å. As bonds stretch, the electrons are solved again from spin-polarised starts, and a lower state is taken. A trial near the threshold then goes back to about where that state became the lower. The energy that it still gains is added to the outward motion of the kicked atoms and their ligands. A trial ends once the leading atom has turned back, or has come clear, with whatever it carries, by 2.5 Å more than the covalent radii's sum and at least 4 Å, or by 0.8 Å less once it's over the whole slab and pulled by under 0.2 eV/Å. One that does neither in 1.6 ps or 700 steps, or that nears the slab's next image, counts as not leaving. One that is clear counts as leaving if it has energy to spare. That is its kinetic energy along the normal, less the binding that remains and the numerical drift of the total energy, of which a hot molecule, or one with atoms that weren't kicked, is charged only its rise's share. The binding comes from the slab and the fragment calculated apart, each neutral and as it stands. Kicks are tried until one that takes it off and one that doesn't lie within 6%. That assumes that a stronger kick never does less, which can fail where the atom runs into others or can take them with it. Where that seemed likely, a weaker kick was tried too.", "limits": "This is one site and one direction, and counts only the first flight. What leaves is taken to be neutral, and the electrons stay in their lowest state that was found. Their total spin is free to change, which a real flight may be too quick for, and would then cost more. There are no vibrations, which would spread the threshold, and no spin–orbit coupling, which would lower it for a heavy open-shell atom. It isn't the ion energy at which sputtering begins, since an ion passes on only part of its energy, and that has to be turned outwards.", "check_against_measurements": "Three thresholds in r²SCAN were checked against electron-beam damage. A threshold's largest part is the energy to free an atom, which was checked by 24 elements' cohesive energies, without zero-point or spin–orbit terms. In r²SCAN those are a mean of 0.36 eV (6%) off, and the differences between elements 0.51 eV (25%), of which 94% have the right sign. The three thresholds meet the marks that were set beforehand, and those differences miss theirs, of 20%. Neither check has a surface of this sort, so it's unchecked.", "slab": "Ti₃₆F₁₂O₆₆, over 128 Å². The slab was cut from the bulk crystal, with 4 trilayers, of which the lowest 2 are held. In every third row of its Ti–O–Ti bridges each O was exchanged for two F, at places that were sought with the learned potential PET-MAD and ranked in r²SCAN+rVV10. Its back has the same ending, which is held too. The spacing of the opened rows is this cell's, and the slab leaves out the real clean face's reconstruction. Its lattice is r²SCAN+rVV10's, from our DFT code. Its free atoms were relaxed in r²SCAN in VASP, to a largest force of 0.04 eV/Å.", "threshold_in_r²SCAN": {"eV": 15.7, "between_eV": [15.26, 15.93], "found": "where the spare energy vanishes, by interpolation", "the_Ti_leaves_just_above_it_as": "TiO₂"}, "the_kicked_atoms": {"about": "In r²SCAN, before the kick. Bonds are judged by distance, up to 1.25 times the covalent radii's sum, but none is counted between a compound's cations, and only one for an H on a non-metal. Bader's charges scatter by about 0.1 e between like atoms.", "kicked_mass_Da": 47.9, "depth_of_the_Ti_under_the_highest_atom_Å": 1.67, "bonds_to_the_rest_Å": {"Ti–O": [1.83, 1.83, 1.92, 1.92, 1.93]}, "Bader_charges_e": {"the_kicked_Ti": 2.24, "mean_of_the_atoms_that_hold_it": {"O": -1.11}}, "the_slab's_gap_on_these_k_points_eV": 2.87}, "frozen_removal_energy": {"about": "The energy to take the kicked atoms far away with every atom frozen, theirs and the slab's, as single points on the r²SCAN structure. The slab and the free atoms are each neutral, and each the lowest that a few starting spins led to. The other methods start from r²SCAN's electronic states, and only rVV10 has long-range dispersion. Nothing relaxes, so it's more than a desorption energy.", "eV": {"r²SCAN": 21.83, "r²SCAN+rVV10": 22.07, "PBEsol": 22.42, "RPBE": 20.31, "HSE06": 21.61}, "the_methods": "agree that it costs energy", "spread_eV": 2.11, "spread_%_of_r²SCAN's": 9.7, "moments_in_r²SCAN_μB": {"free Ti": 4, "the slab that is left": 4.0}, "note": "That is r²SCAN's lowest state of the free atom, but the real one's has 2 unpaired electrons, by ASE's table."}, "trials_in_r²SCAN": [{"kick_eV": 13.41, "outcome": "the Ti turned back", "after_fs": 139, "steps_calculated": 56, "highest_rise_Å": 2.95, "drift_of_the_total_energy_%_of_the_kick": 1.4}, {"kick_eV": 14.62, "outcome": "the Ti turned back", "after_fs": 207, "steps_calculated": 80, "highest_rise_Å": 3.75, "drift_of_the_total_energy_%_of_the_kick": 1.6}, {"kick_eV": 15.26, "outcome": "TiO₂ comes clear, but would fall back", "after_fs": 273, "steps_calculated": 103, "highest_rise_Å": 4.79, "kinetic_energy_along_the_normal_eV": 0.03, "binding_that_remains_eV": 0.33, "spare_eV": -0.47, "drift_of_the_total_energy_%_of_the_kick": 2.2}, {"kick_eV": 15.93, "outcome": "TiO₂ leaves", "after_fs": 179, "steps_calculated": 73, "highest_rise_Å": 4.88, "kinetic_energy_along_the_normal_eV": 0.65, "binding_that_remains_eV": 0.28, "spare_eV": 0.19, "drift_of_the_total_energy_%_of_the_kick": 1.5}, {"kick_eV": 17.03, "outcome": "TiO₂ leaves", "after_fs": 149, "steps_calculated": 67, "highest_rise_Å": 5.01, "kinetic_energy_along_the_normal_eV": 1.64, "binding_that_remains_eV": 0.29, "spare_eV": 1.18, "drift_of_the_total_energy_%_of_the_kick": 1.2}, {"kick_eV": 21.62, "outcome": "TiO₂ leaves", "after_fs": 105, "steps_calculated": 67, "highest_rise_Å": 4.99, "kinetic_energy_along_the_normal_eV": 5.17, "binding_that_remains_eV": 0.32, "spare_eV": 4.72, "gained_by_changes_of_spin_state_eV": 0.02, "drift_of_the_total_energy_%_of_the_kick": 0.7}, {"kick_eV": 30.86, "outcome": "TiO₂ leaves", "after_fs": 68, "steps_calculated": 62, "highest_rise_Å": 4.7, "kinetic_energy_along_the_normal_eV": 10.29, "binding_that_remains_eV": 0.59, "spare_eV": 9.76, "gained_by_changes_of_spin_state_eV": 0.05, "drift_of_the_total_energy_%_of_the_kick": -0.2}], "the_slowest_flight_that_left": {"about": "In r²SCAN, after the kick of 15.93 eV. The rise, the kinetic energy and the pull are along the normal, for the centre of mass of the kicked atoms with any ligands that hung on them, less any that have broken away. Their moment is that within the PAW spheres, which hold only part of it.", "columns": ["fs", "rise_Å", "kinetic_energy_eV", "the_cell's_potential_energy_eV", "pull_back_eV_per_Å", "moment_μB"], "rows": [[6.91, 0.54, 13.37, 2.39, 7.09, 0.0], [14.71, 1.07, 10.1, 4.8, 5.59, 0.0], [22.19, 1.51, 7.3, 6.62, 7.21, 0.0], [33.7, 2.04, 3.35, 9.42, 6.91, 0.0], [48.89, 2.51, 2.47, 11.09, -3.85, 0.0], [65.46, 3.04, 1.69, 11.44, 6.17, 0.0], [88.8, 3.51, 1.51, 11.57, -0.51, 0.0], [121.8, 4.06, 1.08, 12.37, -2.02, 0.0], [151.75, 4.52, 0.88, 12.55, -5.27, 0.0]], "hardest_pull_eV_per_Å": 7.81, "at_a_rise_of_Å": 1.78, "as_TiO₂_comes_clear": {"angle_from_the_normal_deg": 3, "kinetic_energy_of_its_sideways_motion_eV": 0.0, "kinetic_energy_of_its_rotation_and_vibration_eV": 0.15, "kinetic_energy_of_the_slab_eV": 1.9, "largest_move_of_an_atom_of_the_slab_Å": 0.56}}, "least_energy_of_a_particle_that_could_give_the_kick": {"about": "By the kinematics of one elastic head-on collision, from the r²SCAN threshold. They hold only for one direct hit from behind the atom, as by an electron that has crossed a thin foil, and aren't thresholds for a plasma's ions.", "an_ion_eV": {"He": 55.2, "Ne": 18.9, "Ar": 15.9, "Kr": 17.0, "Xe": 20.1}, "an_electron_keV": 271.0}, "tests_of_the_method": {"The frozen removal energy in r²SCAN on a shifted 2×2 mesh": {"eV": 21.83, "difference_eV": 0.0, "difference_%": 0.0}}, "structure": {"about": "In Å, with atoms counted from 0.", "cell": [[11.325, 0.0, 0.0], [0.0, 11.325, 0.0], [0.0, 0.0, 24.1]], "symbols": ["F", "F", "F", "F", "F", "F", "O", "O", "O", "O", "O", "O", "Ti", "Ti", "Ti", "Ti", "Ti", "Ti", "Ti", "Ti", "Ti", "O", "O", "O", "O", "O", "O", "O", "O", "O", "O", "O", "O", "O", "O", "O", "O", "O", "O", "Ti", "Ti", "Ti", "Ti", "Ti", "Ti", "Ti", "Ti", "Ti", "O", "O", "O", "O", "O", "O", "O", "O", "O", "O", "O", "O", "O", "O", "O", "O", "O", "O", "Ti", "Ti", "Ti", "Ti", "Ti", "Ti", "Ti", "Ti", "Ti", "O", "O", "O", "O", "O", "O", "O", "O", "O", "O", "O", "O", "O", "O", "O", "O", "O", "O", "Ti", "Ti", "Ti", "Ti", "Ti", "Ti", "Ti", "Ti", "Ti", "O", "O", "O", "O", "O", "O", "F", "F", "F", "F", "F", "F"], "positions": [[7.544, 4.325, 2.0], [11.319, 6.907, 2.008], [3.768, 4.335, 2.008], [3.769, 6.906, 2.009], [11.319, 4.337, 2.009], [7.546, 6.896, 2.016], [7.543, 9.63, 2.818], [11.322, 9.633, 2.818], [3.769, 9.632, 2.819], [11.318, 1.609, 2.819], [3.77, 1.609, 2.82], [7.545, 1.607, 2.821], [7.544, 3.295, 3.405], [11.32, 7.946, 3.406], [3.77, 7.946, 3.407], [3.77, 3.296, 3.407], [11.319, 3.296, 3.407], [7.545, 7.944, 3.408], [11.319, 11.283, 3.589], [7.544, 11.28, 3.59], [3.769, 11.283, 3.59], [9.432, 3.503, 3.857], [5.658, 3.503, 3.857], [1.882, 3.5, 3.858], [1.882, 7.74, 3.858], [5.657, 7.74, 3.858], [9.433, 7.743, 3.859], [9.432, 11.28, 3.949], [1.882, 11.284, 3.949], [5.657, 11.283, 3.949], [7.545, 3.715, 5.383], [11.32, 3.714, 5.383], [3.77, 3.715, 5.383], [11.32, 7.528, 5.384], [7.545, 7.529, 5.384], [3.77, 7.529, 5.384], [11.32, 11.285, 5.504], [7.545, 11.282, 5.504], [3.769, 11.283, 5.504], [9.433, 3.74, 5.813], [1.884, 3.74, 5.813], [5.659, 3.74, 5.813], [9.433, 7.505, 5.814], [1.882, 7.504, 5.814], [5.657, 7.505, 5.814], [9.432, 11.286, 5.899], [5.657, 11.286, 5.899], [1.882, 11.285, 5.899], [1.882, 5.622, 6.229], [9.433, 5.622, 6.229], [5.658, 5.622, 6.229], [5.657, 1.847, 6.27], [9.431, 1.847, 6.27], [1.882, 1.847, 6.27], [1.881, 9.396, 6.271], [5.657, 9.396, 6.272], [9.433, 9.396, 6.272], [9.442, 11.284, 7.876], [1.868, 11.284, 7.876], [5.66, 11.284, 7.874], [5.66, 3.742, 7.821], [1.869, 3.743, 7.823], [9.443, 3.743, 7.823], [1.869, 7.508, 7.863], [5.66, 7.508, 7.861], [9.442, 7.508, 7.863], [1.879, 1.867, 8.216], [5.658, 1.867, 8.214], [9.434, 1.867, 8.216], [1.88, 9.381, 8.319], [5.658, 9.381, 8.314], [9.432, 9.381, 8.32], [1.881, 5.633, 8.278], [9.431, 5.634, 8.28], [5.658, 5.632, 8.275], [3.767, 1.854, 8.613], [11.319, 1.854, 8.623], [7.548, 1.855, 8.615], [3.767, 9.421, 8.746], [11.318, 9.42, 8.763], [7.548, 9.42, 8.75], [3.767, 5.597, 8.704], [7.547, 5.598, 8.708], [11.319, 5.598, 8.718], [1.883, 1.866, 10.184], [5.657, 1.867, 10.176], [9.431, 1.867, 10.186], [9.428, 9.58, 10.308], [1.886, 9.58, 10.304], [5.657, 5.43, 10.235], [5.657, 9.587, 10.285], [1.886, 5.437, 10.25], [9.428, 5.438, 10.253], [3.771, 1.86, 10.539], [11.32, 1.86, 10.547], [7.543, 1.861, 10.54], [11.319, 9.822, 10.758], [7.54, 5.215, 10.701], [3.773, 5.215, 10.696], [3.773, 9.822, 10.751], [7.54, 9.823, 10.755], [11.32, 5.217, 10.702], [11.322, 3.528, 11.304], [3.781, 3.526, 11.298], [7.53, 3.526, 11.302], [3.782, 0.201, 11.308], [7.529, 0.201, 11.31], [11.322, 0.201, 11.318], [11.325, 8.833, 12.208], [7.499, 6.272, 12.103], [3.817, 8.837, 12.202], [3.816, 6.273, 12.095], [7.498, 8.84, 12.21], [11.324, 6.278, 12.101]], "held_atoms": [0, 1, 2, 3, 4, 5, 6, 7, 8, 9, 10, 11, 12, 13, 14, 15, 16, 17, 18, 19, 20, 21, 22, 23, 24, 25, 26, 27, 28, 29, 30, 31, 32, 33, 34, 35, 36, 37, 38, 39, 40, 41, 42, 43, 44, 45, 46, 47, 48, 49, 50, 51, 52, 53, 54, 55, 56], "kicked_atoms": [93], "direction_of_the_kick": [0, 0, 1], "moves_of_over_0.2_Å_by_the_end_of_the_trial_at_15.93_eV": {"Ti 66": [0.18, 0.01, 0.17], "Ti 67": [-0.17, 0.01, 0.2], "O 87": [0.0, 0.29, -0.02], "O 88": [0.04, 0.55, -0.01], "O 89": [-0.04, -0.5, 0.02], "O 90": [-0.04, 0.56, -0.02], "O 91": [0.04, -0.48, 0.02], "Ti 93": [-0.03, 0.09, 4.88], "Ti 96": [-0.03, 0.22, 0.06], "Ti 97": [0.01, -0.19, 0.12], "Ti 98": [0.0, -0.25, -0.23], "Ti 99": [0.0, 0.28, -0.27], "Ti 100": [0.01, 0.22, 0.05], "Ti 101": [-0.03, -0.19, 0.12], "O 102": [-0.2, -0.11, 0.2], "O 103": [-0.03, -0.36, 3.12], "O 104": [0.2, -0.12, 0.19], "O 105": [0.0, 0.44, 3.24], "O 106": [0.18, 0.15, 0.14], "O 107": [-0.19, 0.15, 0.14], "F 108": [0.2, 0.04, -0.1], "F 109": [-0.25, -0.05, -0.03], "F 110": [-0.04, 0.24, -0.33], "F 111": [-0.04, -0.18, -0.31], "F 112": [-0.22, 0.02, -0.13], "F 113": [0.23, -0.08, 0.01]}}, "run_times": ["r²SCAN relaxation in VASP (114 atoms): 916 s on 32 vCPUs (AMD EPYC).", "single point in VASP (r²SCAN), 9 runs (111 to 114 atoms): 135 to 1,737 s each on 32 vCPUs (AMD EPYC, Intel Xeon).", "single points of a free atom or molecule in VASP, in several spin states (r²SCAN), 6 runs (1 to 3 atoms): 88 to 1,972 s each on 16 vCPUs (AMD EPYC, Intel Xeon).", "a leg of a r²SCAN trajectory in VASP, 17 runs (114 atoms): 610 to 6,481 s each on 32 vCPUs (AMD EPYC, Intel Xeon).", "single points in VASP (r²SCAN, r²SCAN+rVV10, PBEsol, RPBE), 2 runs (113 to 114 atoms): 155 to 803 s each on 32 vCPUs (AMD EPYC).", "single points of a free atom or molecule in VASP, in several spin states (r²SCAN, r²SCAN+rVV10, PBEsol, RPBE) (1 atoms): 1,097 s on 16 vCPUs (AMD EPYC).", "r²SCAN single point in VASP, with Bader's charges by critic2 (114 atoms): 170 s on 32 vCPUs (AMD EPYC).", "single points in VASP (r²SCAN, HSE06), 2 runs (113 to 114 atoms): 933 to 10,154 s each on 32 vCPUs (AMD EPYC).", "single points of a free atom or molecule in VASP, in several spin states (r²SCAN, HSE06) (1 atoms): 912 s on 16 vCPUs (AMD EPYC)."]}